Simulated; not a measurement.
{"formula": "Zr2Cu4Zn5", "space_group": "Fmmm", "property": "plasma frequency and Fermi velocity", "method": {"name": "r²SCAN", "program": "The DFT code and BoltzTraP2 26.3.1", "known_error": "In our tests on 28 metals, its plasma frequencies missed the measured ones by 13% in the median and were mostly too high, most of all in the magnets Fe and FeSn, at 1.7 and 2.6 times the measured."}, "notes": ["BoltzTraP2 interpolated the bands from 1431 irreducible k-points. The sums over the Fermi surface are at 300 K, without spin–orbit coupling. The plasma frequency is Drude's, unscreened. All electrons are taken to have one mean free path λ, which isn't calculated. Correlations that make electrons heavier are left out."], "structure": {"cell": {"a": 5.002, "b": 8.282, "c": 16.143}, "sites": [["Zr", "8i", 0, 0, 0.3867], ["Cu", "16m", 0, 0.158, 0.1309], ["Zn", "4a", 0, 0, 0], ["Zn", "8e", 0.25, 0.25, 0], ["Zn", "8f", 0.25, 0.25, 0.25]], "relaxed_in": "r²SCAN", "starting_structure": "a calculated one from the Alexandria database"}, "values": {"plasma_frequency_eV": 3.09, "rms_fermi_velocity_1e5_m_per_s": 4.61, "resistivity_times_mean_free_path_1e-16_ohm_m2": 25.4, "lowest_plasma_frequency_eV": 2.27, "highest_plasma_frequency_eV": 3.59, "resistivity_times_mean_free_path_along_best_axis_1e-16_ohm_m2": 19.0, "resistivity_times_mean_free_path_along_worst_axis_1e-16_ohm_m2": 45.1}, "ground_state": {"method": "r²SCAN", "program": "dft", "energy_above_hull_meV_per_atom": 78, "magnetic_order": "none"}, "notes_on_the_results": {"notes": ["The plasma frequency is 3.59 eV along b, 3.24 along a and 2.27 along c, with a root mean square of 3.09. On their own k-mesh, these sums have 0.26 states per eV and atom at the Fermi level.", "The resistivity times λ is 19.0 × 10⁻¹⁶ Ω m² along b, 23.1 along a and 45.1 along c, with a harmonic mean of 25.4."]}, "run_times": {"this_property": ["r²SCAN single point with band energies, 8 runs (11 atoms, 288 k-points): from 6 s (bands at 88 k-points) to 30 s (bands at 560 k-points) on 16 vCPUs, summing to 2.1 min.", "BoltzTraP2, band interpolation and Boltzmann transport, 4 runs (11 atoms): from 4 s (4 bands, 88 irreducible k-points) to 14 s (5 bands, 1,431 irreducible k-points) on 4 vCPUs (AMD EPYC), summing to 26 s.", "Together these used 36 vCPU-minutes."]}}